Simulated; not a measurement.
{"formula": "Ba4Ag", "space_group": "P4/nbm", "property": "orbital make-up of the electronic states", "method": {"name": "r²SCAN, with Löwdin's projections of the states", "program": "our DFT code", "known_error": "In our tests on 61 crystals, our DFT code and VASP agreed within 0.05 eV on a centre and 1 point on a share nine times in ten, but another choice of orbitals often changes a share by 10 to 60% of itself, and typically moves a centre by 0.1 eV, or by 0.3 for an early metal's d and 0.7 for a metal's p."}, "notes": ["Our DFT code projects the states on free atoms' orbitals, made orthogonal by Löwdin's method, and our own script averages over energy, so counts and shares are approximate.", "A shell's centre is the mean energy of the middle 80% of its filled states, over all its element's atoms, and its marks are the means around their 10% and 90% points. Its count includes its share of the bonds, so a formally empty shell has one too.", "Energies are from the Fermi level, and states are counted down to −12 eV, or −17 for Ba 5p. A shell may have gaps between its marks, so its centre is a mean and needn't be a level. Weight in a distant band can pull a mark far out, and the centre too.", "Densities of states are of both spins, and are converged to about 5%, except beside narrow peaks and in dips. Those at the Fermi level are averaged over about 0.1 eV, so beside a steep edge they take in its tail.", "The rest of the states lies in shells that aren't named, such as most elements' outer s, or in no orbital, as between the atoms. Most metals' empty p shells aren't projected on, so their neighbours' counts and shares take in part of that weight.", "The empty d shell of Ba is projected on for the shares, and not for the counts.", "The d shell of Ba is wide enough to take in part of the neighbours' states, so its weight at the Fermi level can be too high.", "These states are calculated without spin–orbit coupling, which would split Ba 5p.", "The remaining notes are on the crystal's structure and ground state.", "Another structure of this formula, one from Alexandria in space group I4/m, lies 43 meV per atom below the crystal."], "caution": "The crystal's structure or ground state is in some doubt; see the notes after the results.", "structure": {"origin_choice": 2, "cell": {"a": 8.4, "c": 7.662}, "sites": [["Ba", "8m", 0.0713, 0.9287, 0.2439], ["Ag", "2a", 0.25, 0.25, 0]], "relaxed_in": "r²SCAN", "starting_structure": "a calculated one, made by putting other elements into a structure from the Materials Project or the Crystallography Open Database and relaxing it with the learned potential PET-OMat"}, "values": {"filled_shells": {"Ba 5p": {"electrons_per_atom": 6.0, "centre_eV": -14.79, "lower_mark_eV": -15.0, "upper_mark_eV": -14.6}, "Ag 4d": {"electrons_per_atom": 9.9, "centre_eV": -4.94, "lower_mark_eV": -5.0, "upper_mark_eV": -4.9}}, "states_at_the_fermi_level_per_eV_per_atom": 1.2, "mean_states_per_eV_per_atom_in_ranges_from_the_fermi_level": {"−1.5 to 0 eV": 0.79, "−0.3 to 0 eV": 0.74, "0 to 0.3 eV": 1.73, "0 to 1.5 eV": 1.75}, "shares_at_the_fermi_level_percent": {"Ba 5d": 83, "the rest": 16}, "states_at_the_fermi_level_per_eV_per_atom_of_its_element": {"Ba 5d": 1.24, "Ag 4d": 0.026}}, "ground_state": {"method": "r²SCAN", "program": "our DFT code", "energy_above_hull_meV_per_atom": 58, "magnetic_order": "antiferromagnetic"}, "notes_on_the_results": {"notes": ["Within 1.5 eV of the Fermi level the density of states, per eV and atom and averaged over about 0.1 eV, is highest (2.24) at the upper end of that range. Within 1.5 eV of the Fermi level it is lowest (0.43) at −1.40 eV.", "The remaining notes are on the crystal's structure and ground state.", "Only some starts reach its moments, and DFT often gives such a metal moments that the real one lacks, so this one's may not be real.", "In its magnetic order, a distortion strains the crystal by up to 1.5% and shifts atoms by up to 0.09 Å, which is averaged out in the structure that is given."]}, "run_times": {"this_property": ["Our DFT code, r²SCAN single point with density of states, 2 runs (10 atoms, 100 k-points, 576-point k-mesh for the density of states, spin-polarised): 13 min each on 16 vCPUs (Intel Xeon).", "Of these, the runs added for the analysis of the shells (methods run: r²SCAN) used 3.5 vCPU-hours.", "Of these, the runs added for the analysis of the Fermi level (methods run: r²SCAN) used 3.4 vCPU-hours.", "A calculation may also rest on runs that weren't added for it."]}}